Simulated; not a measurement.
{"formula": "Mo2N", "space_group": "Pmmn", "property": "surface energy and work function", "of": {"face": "(0 1 0)", "termination": "Mo2N, with Mo2N at 2.09 Å beneath it as cut"}, "method": {"name": "r²SCAN on a slab", "program": "dft", "known_error": "In our r²SCAN tests, work functions were 0.2 eV too low on average and up to 0.7 (37 faces of 16 crystals), and five elements' mean surface energies within 21% of measurement; compounds' are untested."}, "notes": ["The surface stress is rough: in our test on one face of a metal, it went from 0.8 to 1.9 N/m with the mesh and the thickness.", "The cut breaks 46.7 Mo–Mo (2.85 to 3.21 Å) and 11.7 Mo–N (2.11 Å) bonds per nm², for the two new faces together.", "The slab is bare and stoichiometric. A learned potential (PET-OMat) chose its cut and starting positions, from which r²SCAN relaxed it. A reconstruction may have been missed, and no other thickness was tried."], "structure": {"origin_choice": 2, "cell": {"a": 2.882, "b": 4.187, "c": 5.944}, "sites": [["Mo", "2a", 0.25, 0.25, 0.1166], ["Mo", "2a", 0.25, 0.25, 0.6646], ["N", "2b", 0.25, 0.75, 0.6208]], "relaxed_in": "r²SCAN", "starting_structure": "a calculated one from the Open Quantum Materials Database", "slab": {"atoms": 24, "thickness_A": 16.7, "surface_cell": {"a": 2.88, "b": 5.94, "gamma": 90.0}}}, "values": {"surface_energy_J_per_m2": 2.7, "work_function_eV": 3.75, "tensile_surface_stress_averaged_over_directions_N_per_m": 4.4, "outer_atoms_move_out_from_slab_middle_A": {"Mo": -0.1, "N": 0.1}}, "measured": ["Measured on Mo2N (phase not stated): work function 5.33 eV."], "ground_state": {"method": "r²SCAN", "program": "dft", "energy_above_hull_meV_per_atom": 2, "magnetic_order": "none"}, "run_times": {"this_property": ["The learned potential PET-OMat, first guess at the structure, which DFT may not use (6 atoms): 9 s on 4 vCPUs (Intel Xeon).", "The learned potential PET-OMat, screening and relaxations of candidate slabs, 3 runs (at most 112 atoms): from 42 s (1 face) to 2.4 min (13 faces) on 16 vCPUs (AMD EPYC), summing to 4.1 min.", "r²SCAN relaxation in a fixed cell, 4 runs (cell with vacuum): from 15 s (18 atoms, 117 k-points, 4 steps) to 35 s (30 atoms, 65 k-points, 8 steps) on 16 vCPUs (AMD EPYC), summing to 1.8 min.", "r²SCAN single point, 6 runs: from 11 s (6 atoms, 3,040 k-points) to 39 s (30 atoms, 152 k-points, cell with vacuum) on 16 vCPUs (AMD EPYC), summing to 2.4 min.", "r²SCAN single point (6 atoms, 2,717 k-points): 21 s on 4 vCPUs (AMD EPYC).", "Together these used 2.2 vCPU-hours.", "These runs were for 4 cuts of its faces together."]}}